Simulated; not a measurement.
{"formula": "CoGa2F9", "space_group": "C2/m", "property": "dielectric response", "method": {"name": "r²SCAN+U (U = 2.3 eV on Co) finite displacements for the vibrations and the Born charges, by forces and Berry phases, and HSE06 perturbation theory for the electronic permittivity, at 0 K, in its magnetic order and averaged over that order's domains", "program": "dft", "known_error": "In our tests of this method on magnetic insulators in which HSE06 gave a value, most of them with a U, the electronic permittivity was typically 5% from the measured one (12 crystals, whose mean errors reached 10%), and the static one typically 7% (15, many measured at room temperature, whose mean errors reached 21%)."}, "notes": ["Perturbation theory here doesn't take r²SCAN with spin, so the electronic permittivity is HSE06's, on the same structure.", "The indices and the reflectance, at normal incidence, hold well below the gap and above the vibrations, and the polarisability is by Clausius and Mossotti's relation. A single permittivity is a mean over directions, and the single index and the reflectance follow from the mean electronic permittivity. The principal indices are listed lowest first, and the birefringence is their spread.", "Tensors have x along a and y in the plane of a and b, and a Born tensor is that of the atom at its site's listed position, with a row for each direction of the field. An element's sites are numbered in the structure's order.", "The listed frequencies are harmonic, at Γ and transverse, with each degenerate set given once. Stability away from Γ wasn't calculated.", "The remaining notes are on the crystal's structure and ground state.", "In our tests on five chlorides and bromides, the gap in r²SCAN with a U was up to 1.5 eV too narrow. We have tested no fluoride, whose gap may be several eV too narrow.", "r²SCAN+U can choose the wrong magnetic order, or give one to a crystal that really has none.", "With a U, an order of the d orbitals can distort a crystal far more than it really does."], "values": {"static_permittivity": 6.77, "electronic_permittivity": 2.2, "ionic_permittivity": 4.57, "refractive_index": 1.48, "principal_refractive_indices": [1.469, 1.47, 1.509], "birefringence": 0.04, "reflectance_below_the_gap": 0.038, "electronic_polarisability_Å3_per_formula_unit": 11.0, "static_permittivity_tensor": [[7.42, 0, 0.9], [0, 6.23, 0], [0.9, 0, 6.66]], "electronic_permittivity_tensor": [[2.24, 0, 0.06], [0, 2.16, 0], [0.06, 0, 2.2]], "born_charges_e": [{"site": "Co", "mean": 3.45, "tensor": [[3.7, 0, 0.27], [0, 3.33, 0], [0.17, 0, 3.33]]}, {"site": "Ga", "mean": 3.53, "tensor": [[3.55, 0, 0.06], [0, 3.44, 0], [0.14, 0, 3.59]]}, {"site": "F1", "mean": -1.13, "tensor": [[-1.5, 0, -0.57], [0, -0.7, 0], [-0.67, 0, -1.19]]}, {"site": "F2", "mean": -1.14, "tensor": [[-0.9, 0.31, 0.23], [0.33, -1.29, -0.47], [0.32, -0.62, -1.23]]}, {"site": "F3", "mean": -1.24, "tensor": [[-1.88, 0, -0.91], [0, -0.62, 0], [-0.86, 0, -1.24]]}, {"site": "F4", "mean": -1.15, "tensor": [[-0.94, -0.5, 0.39], [-0.49, -1.43, 0.67], [0.32, 0.59, -1.1]]}], "infrared_active_frequencies_cm-1": [54, 59, 73, 165, 173, 174, 197, 214, 215, 255, 261, 264, 304, 307, 327, 458, 477, 569, 576, 579, 703], "permittivity_that_each_adds": [0.04, 0.01, 0.02, 0.0, 0.01, 0.01, 1.54, 1.0, 1.0, 0.02, 0.0, 0.01, 0.0, 0.0, 0.02, 0.03, 0.02, 0.31, 0.28, 0.26, 0.0], "other_optical_frequencies_cm-1": [63, 76, 79, 235, 238, 245, 289, 294, 314, 481, 511, 692], "highest_polar_longitudinal_frequency_cm-1": 707}, "structure": {"cell": {"a": 9.239, "b": 5.349, "c": 6.539, "beta": 90.27}, "sites": [["Co", "2a", 0, 0, 0], ["Ga", "4i", 0.3324, 0, 0.3348], ["F", "2d", 0, 0.5, 0.5], ["F", "4f", 0.25, 0.25, 0.5], ["F", "4i", 0.1554, 0, 0.1797], ["F", "8j", 0.0939, 0.2539, 0.8373]], "relaxed_in": "r²SCAN+U (U = 2.3 eV on Co)", "starting_structure": "a calculated one, made by putting other elements into a structure from the Materials Project or the Crystallography Open Database and relaxing it with the learned potential PET-OMat"}, "ground_state": {"method": "r²SCAN+U", "program": "dft", "energy_above_hull_meV_per_atom": 37, "magnetic_order": "antiferromagnetic"}, "notes_on_the_results": {"notes": ["Of the 4.57 that the ions add to the mean permittivity, 1.54 comes from the vibration at 197 cm⁻¹ (kinetic energy 62% F and 35% Ga), 1.00 from that at 215 cm⁻¹ (65% F, 25% Ga and 10% Co) and 1.00 from that at 214 cm⁻¹ (66% F, 23% Ga and 11% Co). The polar vibrations' mean frequency, weighted by what each adds and taken over inverse squares, is 228 cm⁻¹. That leaves out those under 197 cm⁻¹, which together add only 0.09.", "The lowest optical vibration's kinetic energy is 100% F, and the highest one's 94% F.", "The structure's symmetry forbids piezoelectricity.", "For comparison, the crystal was relaxed again and calculated wholly in PBEsol, with a U of 3.32 eV on Co. Its volume there is 1.0% larger. Its gap on the k-mesh is then 1.91 eV. That gives a mean electronic permittivity of 2.59 and a static one of 8.10, with the lowest vibration at 44 cm⁻¹. That relaxation, and any run in PBEsol with phonons or Berry phases, count in this record's times, but not in its values.", "The remaining notes are on the crystal's structure and ground state.", "The crystal's relaxation began in space group P-3m1 with 12 atoms in the primitive cell, and didn't keep that symmetry."]}, "run_times": {"this_property": ["r²SCAN+U finite-difference Γ-point phonons with their ground state (24 atoms, 48 k-points, spin-polarised): 13 min on 16 vCPUs (AMD EPYC).", "r²SCAN+U single point with Berry-phase polarisation, 37 runs (24 atoms, 120 k-points, spin-polarised): 27 s to 3.0 min each on 16 vCPUs, summing to 65 min.", "HSE06 single point (24 atoms, 18 k-points, spin-polarised): 17 min on 16 vCPUs (Intel Xeon).", "HSE06 DFPT permittivity and Born charges with their ground state (24 atoms, 18 k-points, further k-points of its own for the field's response, spin-polarised): 7.7 min on 32 vCPUs (Intel Xeon).", "PBEsol+U single point, 4 runs (24 atoms, spin-polarised): from 11 s (18 k-points, light settings) to 25 s (32 k-points) on 4 vCPUs (AMD EPYC), summing to 72 s.", "PBEsol+U single point (24 atoms, 120 k-points, spin-polarised): 17 s on 16 vCPUs (AMD EPYC).", "PBEsol+U search for the lowest filling of the orbitals, 2 runs (24 atoms, 8 k-points, spin-polarised, light settings): 10 to 54 s each on 4 vCPUs (AMD EPYC).", "PBEsol+U relaxation (24 atoms, 32 k-points, spin-polarised, 9 steps): 25 s on 16 vCPUs (AMD EPYC).", "PBEsol+U single point with band energies, 2 runs (24 atoms, 120 k-points, spin-polarised): 17 s (bands at 27 k-points) and 24 s (bands at 78 k-points) on 16 vCPUs (AMD EPYC).", "PBEsol+U DFPT Γ-point phonons, permittivity and Born charges with their ground state (24 atoms, 48 k-points, 192-point k-mesh for the field's response in a reduced basis, spin-polarised): 61 min on 16 vCPUs (Intel Xeon).", "Together these used 47 vCPU-hours."]}}